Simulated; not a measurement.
{"formula": "LiAc3Mn2O9", "space_group": "P-3m1", "property": "relaxed structure and formation energy", "method": {"name": "r²SCAN+U (U = 1.7 eV on Mn)", "program": "dft", "known_error": "On oxides and halides with a U in our tests, it missed measured formation enthalpies by 0.03 eV per atom and volumes by 1% on average."}, "notes": ["A learned potential took the relaxation's first steps, and DFT finished it. No distortion of lower symmetry was looked for, except any that an order of spins or orbitals brings, so the crystal may be unstable against one.", "The values with spin–orbit coupling rest on a further run, with no atom moved and the spins started along c. All the others leave it out.", "The hull is built from a list of measured and predicted phases of these elements, in the same method. Most of those were relaxed by a learned potential and then loosely by DFT, which in a few left the potential's cell as it was.", "The energies of the metals with a U, and of O₂, F₂ and Cl₂, each have a shift that is fitted to measured formation enthalpies.", "A label such as Ac1 counts that element's sites, in the structure's order.", "The formation energy is relative to bcc Li, Mn's fitted energy, fcc Ac and O₂'s fitted energy.", "Our list of phases has no other structure of this formula, so none was compared.", "Actinium has no stable isotope, so this crystal is radioactive.", "In our tests on oxides, the gap in r²SCAN with a U missed measured ones by 0.5 eV on average, and was about as often too wide as too narrow.", "With spin–orbit coupling a gap in r²SCAN+U is usually too narrow, so it needn't be nearer the real one than the gap without.", "r²SCAN+U can choose the wrong magnetic order, or give one to a crystal that really has none."], "values": {"formation_energy_eV_per_atom": -3.023, "energy_above_hull_meV_per_atom": 0, "band_gap_eV": 2.65, "gap_is_direct": false, "least_direct_gap_eV": 2.93, "density_g_per_cm3": 8.74, "volume_Å3_per_atom": 11.93, "magnetic_order": "antiferromagnetic", "kind_of_order_is_decided_in_this_method": true, "net_moment_μB_per_formula_unit": 0.0, "formation_energy_with_spin_orbit_eV_per_atom": -3.018, "band_gap_with_spin_orbit_eV": 2.53, "dimensions_of_bonding": 3, "is_polar": false, "nearest_neighbours_Å": {"Mn–O": 1.84, "Li–O": 2.06, "Ac–O": 2.74}, "neighbours": {"Li": "6 O at 2.06 Å [LiO₆ octahedron]", "Mn": "6 O (3 at 1.84 and 3 at 1.97 Å) [MnO₆ octahedron]", "Ac1": "12 O (6 at 2.75 and 6 at 2.76 Å) [AcO₁₂ cuboctahedron]", "Ac2": "12 O (3 at 2.74, 6 at 2.76 and 3 at 2.81 Å) [AcO₁₂ cuboctahedron]", "O1": "2 Mn at 1.97 Å (180° apart) and 4 Ac (2 at 2.76 and 2 at 2.81 Å)", "O2": "1 Mn at 1.84 Å, 1 Li at 2.06 Å and 4 Ac (1 at 2.74, 1 at 2.75 and 2 at 2.76 Å)"}, "shortest_distances_of_other_pairs_Å": {"Mn–Ac": 3.32, "Li–Ac": 3.36, "Ac–Ac": 3.85, "Li–Mn": 3.9, "Mn–Mn": 3.93}, "lowest_mixture_of_other_formulas": [{"formula": "LiAc4Mn3O12", "space_group": "Im-3m", "share_of_atoms": 0.8, "formation_energy_eV_per_atom": -3.009, "structure_is_from": "Alexandria"}, {"formula": "Ac2O2(O2)", "space_group": "C2/m", "share_of_atoms": 0.12, "formation_energy_eV_per_atom": -3.186, "structure_is_by_analogy": true}, {"formula": "Li2MnO3", "space_group": "C2/m", "share_of_atoms": 0.08, "formation_energy_eV_per_atom": -2.198, "structure_is_from": "the Materials Project"}], "energy_above_that_mixture_meV_per_atom": -58}, "structure": {"cell": {"a": 5.519, "c": 6.782}, "sites": [["Li", "1a", 0, 0, 0], ["Mn", "2d", "1/3", "2/3", 0.3304], ["Ac", "1b", 0, 0, 0.5], ["Ac", "2d", "1/3", "2/3", 0.8411], ["O", "3f", 0.5, 0, 0.5], ["O", "6i", 0.1745, 0.8255, 0.1771]], "relaxed_in": "r²SCAN+U (U = 1.7 eV on Mn)", "before_relaxation": {"source": "a calculated one from the Alexandria database", "space_group": "P-3m1", "cell": {"a": 5.568, "c": 6.848}, "sites": [["Li", "1a", 0, 0, 0], ["Mn", "2d", "1/3", "2/3", 0.3303], ["Ac", "1b", 0, 0, 0.5], ["Ac", "2d", "1/3", "2/3", 0.8414], ["O", "3f", 0.5, 0, 0.5], ["O", "6i", 0.1734, 0.8266, 0.1756]]}}, "notes_on_the_results": {"notes": ["Through its 6 O, Li shares faces with 8 Ac, and corners with 6 Mn. Through its 6 O, Mn shares faces with 8 Ac, and corners with 3 Li and 3 Mn (Mn–O–Mn 180°). Through its 12 O, Ac1 shares faces with 2 Li, 6 Mn and 6 Ac, and corners with 12 Ac. Through its 12 O, Ac2 shares faces with 3 Li, 5 Mn and 6 Ac, and corners with 12 Ac.", "The relaxed crystal is itself among the listed phases, one from Alexandria.", "Occupations of the d shells' natural orbitals, out of 1 for each spin, with U = 1.7 eV on Mn: Mn, majority 0.99 × 3, 0.48 × 2 and minority 0.33 × 2, 0.14 × 3.", "The band gap is indirect, from Γ to K. The least direct gap lies at K."]}, "run_times": {"relaxation_and_ground_state": ["The learned potential PET-OMat, first guess at the structure, which DFT may not use (15 atoms): 8 s on 4 vCPUs (Intel Xeon).", "r²SCAN+U single point, 6 runs: from 18 s (15 atoms, 4×4×4 k-mesh, spin-polarised, light settings) to 36 s (15 atoms, 4×4×4 k-mesh, light settings) on 4 vCPUs (AMD EPYC), summing to 2.8 min.", "r²SCAN+U single point, 6 runs (spin-polarised): from 16 s (30 atoms, 32 k-points, light settings) to 32 s (15 atoms, 288 k-points) on 16 vCPUs (AMD EPYC), summing to 2.4 min.", "r²SCAN+U relaxation, 2 runs (15 atoms, 4×4×4 k-mesh, spin-polarised, 6 steps): 44 to 50 s each on 16 vCPUs (AMD EPYC).", "r²SCAN+U single point with band energies, 2 runs (15 atoms, 288 k-points, spin-polarised): 32 s (bands at 7 k-points) and 37 s (bands at 39 k-points) on 16 vCPUs (AMD EPYC).", "r²SCAN+U single point with band energies (15 atoms, 36 k-points, bands at 10 k-points, spin-polarised): 31 s on 4 vCPUs (AMD EPYC).", "r²SCAN+U+SOC single point with band energies, 2 runs (15 atoms, 36 k-points): 46 s (bands at 10 k-points) and 3.1 min (with a search for the band edges over many further k-points) on 16 vCPUs (AMD EPYC).", "Together these used 2.6 vCPU-hours."]}}